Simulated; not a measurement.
{"formula": "ScPd2Au6", "space_group": "C2/m", "property": "plasma frequency and Fermi velocity", "method": {"name": "r²SCAN", "program": "The DFT code and BoltzTraP2 26.3.1", "known_error": "In our tests on 28 metals, its plasma frequencies missed the measured ones by 13% in the median and were mostly too high, most of all in the magnets Fe and FeSn, at 1.7 and 2.6 times the measured."}, "notes": ["BoltzTraP2 interpolated the bands from 1102 irreducible k-points. The sums over the Fermi surface are at 300 K, without spin–orbit coupling. The plasma frequency is Drude's, unscreened. All electrons are taken to have one mean free path λ, which isn't calculated. Correlations that make electrons heavier are left out."], "values": {"plasma_frequency_eV": 5.25, "rms_fermi_velocity_1e5_m_per_s": 7.92, "resistivity_times_mean_free_path_1e-16_ohm_m2": 14.9, "lowest_plasma_frequency_eV": 4.6, "highest_plasma_frequency_eV": 5.57, "resistivity_times_mean_free_path_along_best_axis_1e-16_ohm_m2": 13.0, "resistivity_times_mean_free_path_along_worst_axis_1e-16_ohm_m2": 19.1}, "structure": {"cell": {"a": 12.359, "b": 3.998, "c": 6.551, "beta": 108.54}, "sites": [["Sc", "2a", 0, 0, 0], ["Pd", "4i", 0.4479, 0, 0.6753], ["Au", "4i", 0.1084, 0, 0.6673], ["Au", "4i", 0.2218, 0, 0.3358], ["Au", "4i", 0.3359, 0, 0.9939]], "relaxed_in": "r²SCAN", "starting_structure": "a calculated one from the Alexandria database"}, "ground_state": {"method": "r²SCAN", "program": "dft", "energy_above_hull_meV_per_atom": 5, "magnetic_order": "none"}, "notes_on_the_results": {"notes": ["The plasma frequency is 5.57 eV at 6° from the normal to the ab plane, 5.53 along b and 4.60 at 6° from a, with a root mean square of 5.25. On their own k-mesh, these sums have 0.29 states per eV and atom at the Fermi level.", "The resistivity times λ is 13.0 × 10⁻¹⁶ Ω m² at 7° from the normal to the ab plane, 13.8 along b and 19.1 at 7° from a, with a harmonic mean of 14.9."]}, "run_times": {"this_property": ["r²SCAN single point with band energies, 5 runs (9 atoms, 288 k-points): from 11 s (bands at 144 k-points) to 23 s (bands at 1,102 k-points) on 16 vCPUs (AMD EPYC), summing to 87 s.", "BoltzTraP2, band interpolation and Boltzmann transport, 3 runs (9 atoms, 4 bands): from 7 s (144 irreducible k-points) to 10 s (1,102 irreducible k-points) on 4 vCPUs (AMD EPYC), summing to 24 s.", "Together these used 25 vCPU-minutes."]}}